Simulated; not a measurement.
{"formula": "Sr2HfO4", "space_group": "I4_1/acd", "property": "point defect", "of": {"defect": "O vacancy", "site": ["O", "16d", 0, 0.25, 0.2941]}, "method": {"name": "r²SCAN supercell at one k-point, searched from several starting structures in PBEsol, corrected for its size, and set against HSE06's band edges", "program": "VASP 6.6.1, with our DFT code for the band edges and the permittivity, and pydefect 0.10.1 for the correction", "known_error": "Seven anion vacancies' levels were 0.6 eV from measured ones on average; formation energies were 0.5 eV off for Schottky and Frenkel pairs, nearly all in halides, and a like calculation of neutral oxygen vacancies was 0.8 eV off."}, "notes": ["The remaining notes are on the crystal's structure and ground state.", "The gap in r²SCAN is typically 20 to 30% too narrow, by our tests."], "caution": "Some of these results are doubtful; see the notes after them.", "values": {"host_band_gap_eV": 5.55, "stable_charges": [2, 1, 0], "further_charges_may_be_stable": true, "transition_levels": [{"charges": "+2/+1", "above_valence_band_eV": 3.24, "below_conduction_band_eV": 2.31}, {"charges": "+1/0", "above_valence_band_eV": 4.18, "below_conduction_band_eV": 1.37}], "formation_energy_with_fermi_level_at_valence_band_top_eV": {"+2": -6.84, "+1": -3.6, "0": 0.58}, "formation_energy_with_fermi_level_in_mid_gap_eV": -1.28, "growth_for_these_energies": {"favours_the_defect": "most", "chemical_potentials_from_elements_at_0_K_eV": {"O": -5.95}, "in_equilibrium_with": ["the phases into which the crystal would decompose, in its place", "elemental Sr", "solid SrO from the Materials Project"]}, "opposite_growth": {"chemical_potentials_from_elements_at_0_K_eV": {"O": -1.1}, "in_equilibrium_with": ["the phases into which the crystal would decompose, in its place", "O₂ gas at 1000 K and 1 bar"], "adds_to_formation_energy_eV": 4.85}, "unpaired_electrons": {"+2": 0, "+1": 1, "0": 0}, "capture_of_a_carrier": {"charge_before": 1, "captures": "hole", "zero_phonon_line_eV": 3.24, "relaxation_energy_eV": 0.97, "mean_phonon_energy_meV": 47, "huang_rhys_factor": 20.7, "classical_barrier_to_nonradiative_capture_eV": 1.33, "emission_peak_if_radiative_eV": 2.27, "emission_width_at_300_K_eV": 0.59}}, "structure": {"origin_choice": 2, "cell": {"a": 5.707, "c": 26.05}, "sites": [["Sr", "16d", 0, 0.25, 0.0498], ["Hf", "8a", 0, 0.25, 0.375], ["O", "16d", 0, 0.25, 0.2941], ["O", "16f", 0.2019, 0.4519, 0.125]], "relaxed_in": "r²SCAN", "starting_structure": "a calculated one from the Alexandria database"}, "ground_state": {"method": "r²SCAN", "program": "our DFT code", "energy_above_hull_meV_per_atom": 18, "magnetic_order": "none"}, "notes_on_the_results": {"notes": ["The perfect crystal gains by a distortion that a defect or a carrier set off in another calculation, so it is probably unstable at 0 K, and these numbers are for the undistorted form.", "Charges from +2 to 0 were calculated, in a supercell of 112 atoms whose images lie 11.4 Å apart. There, at one mean-value k-point, away from Γ, VASP relaxed eight defect structures with PBEsol, and then, with r²SCAN, the best at each charge that the defect held. A relaxation stops, often at its first step in the second functional, once it is predicted to gain under 4 meV more in the first or 8 meV in the second, and that gain is counted. One that runs out of steps may have up to 50 meV left. The size correction (after Kumagai and Oba) uses a static permittivity taken as 14 to 67 by axis. In our DFT code's perturbation theory with r²SCAN a polar vibration is imaginary, at 51i cm⁻¹, so the crystal has no static permittivity of its own, and that vibration is taken as real and very soft. Of two sites it is on the one that is lowest at a charge of +2, by 0.22 eV in PBEsol. Its other charges were started only there, and on another site its levels may differ.", "Aligned by the mean electrostatic potential, HSE06's valence-band top lies 0.70 eV below r²SCAN's, and its conduction-band bottom 0.13 eV above r²SCAN's, whose gap is 4.72 eV with the supercell's settings. These values leave out spin–orbit coupling, which narrows the ground state's gap by 0.03 eV. Unless it is said below, a deep level stays put while those edges move, so its depth changes by that edge's shift.", "At a charge of +2, its nearest Hf (at first 2.11 Å away) moves about 0.2 Å outwards, and its nearest Sr (at first 2.45 Å away) moves about 0.2 Å outwards. At a charge of +1, with one unpaired electron and 34% of the atoms' spin on one Hf and one Sr, its nearest Hf (at first 2.11 Å away) moves about 0.15 Å outwards, and its nearest Sr (at first 2.45 Å away) moves about 0.15 Å outwards. At a charge of 0, its nearest Hf (at first 2.11 Å away) moves about 0.1 Å outwards, and its nearest Sr (at first 2.45 Å away) moves about 0.05 Å outwards.", "These energies put the crystal 18 meV per atom above its competing phases of other formulas, which is within the functional's error, so it is taken as level with them, which narrows the chemical potentials' range or fixes them.", "At a charge of +1 the defect can capture a hole from the valence-band top, which frees 3.24 eV. The atoms then move, by 3.3 amu^½ Å in mass-weighted distance, and give 0.97 eV to phonons, so the emission peaks at 2.27 eV. Of that relaxation, 0.38 eV is the correction for the cell's size, mostly for the ions' polarisation beyond it. The motion and its forces are only those within the cell. By the forces that set off that motion, the phonons' mean energy is 47 meV, and so the Huang–Rhys factor is 21. That makes the band 0.50 eV wide at half its height in the cold, and 0.59 eV at 300 K. The two states' parabolas cross 1.3 eV up, which is the classical barrier to capture without light. Any error in HSE06's gap passes into these energies. Stiff modes rule the phonons' mean energy, so the Huang–Rhys factor is a lower bound. In our tests in GaN, this method's emission peaks were 0.15 to 0.9 eV too low.", "No run was made at a negative charge, since the search stops where PBEsol shows no level of the defect's own for more electrons, so such a state isn't ruled out.", "O₂ is taken as no richer than at 1000 K and 1 bar, and all else is at 0 K. With the Fermi level less than 3.60 eV above the valence-band top its energy is below zero, so it would form until it had pushed the Fermi level back.", "HSE06 often makes so wide a gap too narrow, by a few tenths of an eV or, in the widest, by over 2 eV, so levels may lie further from one edge or both than is given, and one just inside the true gap may be missed. The edges' error also passes into the formation energies of charged states, and of those with a shallow or localised carrier.", "The remaining notes are on the crystal's structure and ground state.", "Another structure of this formula, one from the Materials Project in space group P4_2/ncm, lies 6 meV per atom below the crystal."]}, "run_times": {"this_property": ["Our DFT code, HSE06 single point with band energies (28 atoms, 25 k-points, bands at 1 k-point): 1.9 min on 16 vCPUs (AMD EPYC).", "Our DFT code, r²SCAN single point with band energies (28 atoms, 75 k-points, bands at 4 k-points): 20 s on 4 vCPUs (AMD EPYC).", "Our DFT code, r²SCAN DFPT Γ-point phonons, permittivity and Born charges with their ground state (28 atoms, 25 k-points, further k-points of its own for the field's response): 99 s on 16 vCPUs (AMD EPYC).", "pydefect, finite-size charge corrections, 9 runs: 2 to 3 s each on 4 vCPUs, summing to 23 s.", "Its runs, timed or not, include those on the perfect crystal, and any on an element, but not those behind its hull of competing phases."]}}